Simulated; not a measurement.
{"formula": "Ti4C2SeS", "space_group": "P-6m2", "property": "plasma frequency and Fermi velocity", "method": {"name": "r²SCAN", "program": "The DFT code and BoltzTraP2 26.3.1", "known_error": "In our tests on 28 metals, its plasma frequencies missed the measured ones by 13% in the median and were mostly too high, most of all in the magnets Fe and FeSn, at 1.7 and 2.6 times the measured."}, "notes": ["BoltzTraP2 interpolated the bands from 1078 irreducible k-points. The sums over the Fermi surface are at 300 K, without spin–orbit coupling. The plasma frequency is Drude's, unscreened. All electrons are taken to have one mean free path λ, which isn't calculated. Correlations that make electrons heavier are left out."], "structure": {"cell": {"a": 3.233, "c": 11.431}, "sites": [["Ti", "2g", 0, 0, 0.3522], ["Ti", "2h", "1/3", "2/3", 0.1601], ["C", "2i", "2/3", "1/3", 0.2556], ["Se", "1a", 0, 0, 0], ["S", "1d", "1/3", "2/3", 0.5]], "relaxed_in": "r²SCAN", "starting_structure": "a calculated one from the Open Quantum Materials Database"}, "values": {"plasma_frequency_eV": 2.53, "rms_fermi_velocity_1e5_m_per_s": 3.67, "resistivity_times_mean_free_path_1e-16_ohm_m2": 32.9, "lowest_plasma_frequency_eV": 2.27, "highest_plasma_frequency_eV": 2.66, "resistivity_times_mean_free_path_along_best_axis_1e-16_ohm_m2": 29.5, "resistivity_times_mean_free_path_along_worst_axis_1e-16_ohm_m2": 42.8}, "ground_state": {"method": "r²SCAN", "program": "dft", "energy_above_hull_meV_per_atom": 3, "magnetic_order": "none"}, "notes_on_the_results": {"notes": ["The plasma frequency is 2.66 eV in the ab plane and 2.27 along c, with a root mean square of 2.53. On their own k-mesh, these sums have 0.24 states per eV and atom at the Fermi level.", "The resistivity times λ is 29.5 × 10⁻¹⁶ Ω m² in the ab plane and 42.8 along c, with a harmonic mean of 32.9."]}, "run_times": {"this_property": ["r²SCAN single point with band energies, 2 runs (8 atoms, 576 k-points): 19 s (bands at 72 k-points) and 22 s (bands at 176 k-points) on 4 vCPUs (AMD EPYC).", "r²SCAN single point with band energies, 5 runs (8 atoms, 576 k-points): from 11 s (bands at 320 k-points) to 18 s (bands at 1,078 k-points) on 16 vCPUs (AMD EPYC), summing to 67 s.", "BoltzTraP2, band interpolation and Boltzmann transport, 4 runs (8 atoms, 7 bands): from 5 s (72 irreducible k-points) to 14 s (1,078 irreducible k-points) on 4 vCPUs (AMD EPYC), summing to 30 s.", "Together these used 23 vCPU-minutes."]}}